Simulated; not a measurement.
{"formula": "CsRbI2", "space_group": "P4/mmm", "property": "electric field gradients and quadrupole couplings", "method": {"name": "r²SCAN+rVV10", "program": "dft", "known_error": "In our tests on 74 crystals, 83 quadrupole couplings of various elements lay typically 10% from the measured ones, and within 25% four times in five, though small ones can be far off."}, "notes": ["The gradients are for atoms at rest. Vzz is the tensor's principal value of largest size. A coupling is the size of eQVzz/h, for the isotope's tabulated quadrupole moment Q (Stone, IAEA, INDC(NDS)-0833, 2021).", "Spin–orbit coupling is left out, which can move the gradients at and beside I. In our tests it moved some heavy elements' by next to nothing, and Bi's in Bi₂Se₃ by over half.", "The remaining notes are on the crystal's structure and ground state.", "The gap of a halide in r²SCAN+rVV10 is typically 25 to 35% too narrow, by our tests.", "With spin–orbit coupling a gap in r²SCAN+rVV10 is usually too narrow, so it needn't be nearer the real one than the gap without."], "values": {"sites": {"Cs": {"Vzz_1e21_V_per_m2": -1.27, "asymmetry": 0.0, "isotope": "133Cs", "quadrupole_coupling_size_MHz": 0.105, "highest_NQR_line_MHz": 0.023}, "Rb": {"Vzz_1e21_V_per_m2": 0.44, "asymmetry": 0.0, "isotope": "87Rb", "quadrupole_coupling_size_MHz": 1.42, "highest_NQR_line_MHz": 0.711}, "I": {"Vzz_1e21_V_per_m2": 0.092, "asymmetry": 0.0, "Vzz_axis": "along c", "isotope": "127I", "quadrupole_coupling_size_MHz": 1.53, "highest_NQR_line_MHz": 0.458}}}, "structure": {"cell": {"a": 4.447, "c": 8.933}, "sites": [["Cs", "1a", 0, 0, 0], ["Rb", "1b", 0, 0, 0.5], ["I", "2h", 0.5, 0.5, 0.2594]], "relaxed_in": "r²SCAN+rVV10", "starting_structure": "a calculated one from the Alexandria database"}, "ground_state": {"method": "r²SCAN+rVV10", "program": "dft", "energy_above_hull_meV_per_atom": 3, "magnetic_order": "none"}, "notes_on_the_results": {"notes": ["By Löwdin's projections, I's p orbital along the axis of Vzz holds 1.85 electrons, and the two across it 1.85 each on average. These counts move charge from anions to cations, so they compare only between sites with like neighbours, and to about 0.03 electron. In our tests an imbalance of under 0.2 electron followed the gradient poorly."]}, "run_times": {"this_property": ["r²SCAN+rVV10 single point with electric field gradients (4 atoms, 216 k-points): 21 s on 4 vCPUs (Intel Xeon).", "r²SCAN+rVV10 single point (4 atoms, 216 k-points): 16 s on 4 vCPUs (Intel Xeon).", "Together these used 2.5 vCPU-minutes."]}}